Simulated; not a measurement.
{"material": "A free film of polar orthorhombic (Pca2₁) ZrO2 with (010) faces, 6 layers of cations thick, with its lattice free, bare", "series": ["A free film of polar orthorhombic (Pca2₁) ZrO2 with (010) faces, 6 layers of cations thick, bare. What changes is the strain.", "A free film of a compound in the phase polar orthorhombic (Pca2₁) with (010) faces, 6 layers of cations thick, with its lattice free, bare. What changes is the compound.", "A free film of ZrO2 with faces that come from the fluorite cube's {100}, 6 layers of cations thick, with its lattice free, bare. What changes is the phase and its face.", "A free film of polar orthorhombic (Pca2₁) ZrO2 with (010) faces, with its lattice free, bare. What changes is the thickness."], "method": "Plane-wave PAW DFT in VASP 6.6.1, with static nuclei and a 600 eV cutoff, on a neutral periodic film of Zr12O24 with 14 Å of vacuum and a dipole correction. It was cut from the crystal's r²SCAN+rVV10 structure (indexed on a cell of 5.273, 5.062 and 5.085 Å at 90.0°, 90.0° and 90.0°), with a face of 5.085 × 5.273 Å at 90.0°. Energies are on a 2×2 k-mesh that is shifted off Γ. Levels are on a 2×2 one with Γ, which can miss a band's edge, and so are HSE06's energies, as differences from r²SCAN+rVV10's. One-shot HSE06 is HSE06's energy and levels on r²SCAN+rVV10's orbitals, without self-consistency. There is no vibrational energy, substrate or electrode. It began as the film that was found at that lattice with the help of the learned potential PET-MAD, whose search is in its own record, and r²SCAN+rVV10 then relaxed its atoms and its face's cell, with steps from PET-MAD. Areas are those before that, and its bonds are compared with the crystal's with that strain undone. Every atom was free, with no symmetry. The other functionals' values are single points on that structure and on its crystal's. By our own marks, a film keeps its phase if at most a twentieth of its middle layers' bonds break, as few are new, and as vectors they lie within 0.35 Å of the crystal's on average. A bond that moves by over 1.2 Å counts as broken.", "known_errors": ["r²SCAN+rVV10's bare surface energies, as means over Wulff shapes, against 17 measured on oxides, nearly all by calorimetry on powders: 28% off on average (our mark is 25%), and 7 are too large in size; the changes between them are 79% off (mark 50%), and 37 of 49 go the right way. This missed our marks. The measurements disagree too: monoclinic ZrO2 has 3.45 J/m² by its heat of solution (Radha et al., 2009), and 1.93 by that of adsorbing water (Drazin and Castro, 2015).", "r²SCAN+rVV10's shifts of the outer atoms, against 18 from diffraction on TiO2, Al2O3, MgO and ZnO: 64% off on average (our mark is 40%), and 12 are too large in size; 16 of 18 have the right sign. This missed our marks.", "The crystals' ionisation energies in HSE06, one-shot or self-consistent, against 9 from photoemission on oxides and GaN: 7% off on average (our mark is 10%), and 3 are too large in size; the changes between them are 71% off (mark 50%), and 24 of 27 go the right way. This missed our marks.", "A search with twice the effort, from another seed, found a lower form, by over 0.02 J/m², in 0 of 40 bare films that keep their phase. The largest gain was 0.00 J/m², or 0% of their mean surface energy.", "The records give the forms so found, but a film with no such start may have missed as much.", "In PBEsol, Quantum ESPRESSO's energies for each area differ from VASP's by 1.1% on average, in 82 of our bare films.", "On average over the 319 of our bare ZrO2 films that had both, one-shot HSE06 differs from self-consistent HSE06 by 0.2% in the energy for each area, +0.05 eV (+0.6%) in the ionisation energy and +0.12 eV (+2.4%) in the gap."], "doubts": ["Some of these results are doubtful; see the notes after them."], "thickness_at_the_crystal's_density_nm": 1.52, "r²SCAN+rVV10_phase": "Of the 40 bonds that its middle has as cut, it has broken 0, and it has made 0 new. As vectors they lie 0.06 Å from the crystal's. The coordination there is 6.8. So it keeps its phase.", "energies": {"about": "The film's energy over that of its crystal, for the area of its two faces, so it's their mean.", "surface_energy_J_per_m2": {"r²SCAN+rVV10": 2.076, "r²SCAN": 1.84, "PBEsol": 1.695, "LDA": 1.925, "one-shot HSE06": 1.727, "HSE06": 1.724, "spread_as_percent_of_the_main_value": 18}, "the_compound's_usual_phase": "monoclinic (P2₁/c)", "the_film's_energy_over_that_phase's_crystal_meV_per_cation": {"r²SCAN+rVV10": 613.8, "r²SCAN": 563.3, "PBEsol": 524.9, "LDA": 577.1, "one-shot HSE06": 544.1, "HSE06": 543.6}, "its_own_crystal's_part_of_that_meV_per_cation": {"r²SCAN+rVV10": 34.8, "r²SCAN": 50.0, "PBEsol": 52.3, "LDA": 40.1, "one-shot HSE06": 62.4, "HSE06": 62.7}}, "r²SCAN+rVV10_stress": {"principal_strains_percent": [1.16, -0.71], "energy_gained_by_freeing_the_lattice_meV_per_cation": 4.6}, "r²SCAN+rVV10_polarisation": {"cations'_mean_shift_against_the_anions_along_x_y_and_the_normal_A": {"in_the_crystal": [-0.289, 0.0, 0.0], "in_the_film's_middle": [-0.297, 0.0, 0.0]}, "about_that_shift": "The film's is the crystal's, plus the mean change in each middle cation's offset from the centre of the 8 anions that are its nearest in the unstrained crystal.", "that_shift_in_the_middle_along_the_crystal's_as_percent_of_it": 103}, "levels_eV": {"the_top's_vacuum_over_the_bottom's": {"r²SCAN+rVV10": 0.0, "r²SCAN": 0.0, "PBEsol": 0.0, "LDA": 0.0, "HSE06": 0.0}, "about_the_edges": "Against the vacuum beside each face. The film's own edges are its last filled and first empty levels, wherever in the film they lie. The crystal's edges are those of the bulk, placed by the mean potential at the middle layers' cations, so they leave out surface states and confinement.", "the_film's_own_edges": {"r²SCAN+rVV10": {"top": {"ionisation_energy": 7.45, "electron_affinity": 3.37}, "bottom": {"ionisation_energy": 7.44, "electron_affinity": 3.36}, "gap": 4.08}, "one-shot HSE06": {"top": {"ionisation_energy": 8.19, "electron_affinity": 2.96}, "bottom": {"ionisation_energy": 8.18, "electron_affinity": 2.95}, "gap": 5.23}, "HSE06": {"top": {"ionisation_energy": 8.16, "electron_affinity": 3.04}, "bottom": {"ionisation_energy": 8.16, "electron_affinity": 3.03}, "gap": 5.13}}, "the_crystal's_edges": {"r²SCAN+rVV10": {"top": {"ionisation_energy": 7.77, "electron_affinity": 3.39}, "bottom": {"ionisation_energy": 7.76, "electron_affinity": 3.38}, "gap": 4.38}, "one-shot HSE06": {"top": {"ionisation_energy": 8.52, "electron_affinity": 2.9}, "bottom": {"ionisation_energy": 8.51, "electron_affinity": 2.9}, "gap": 5.61}, "HSE06": {"top": {"ionisation_energy": 8.53, "electron_affinity": 3.02}, "bottom": {"ionisation_energy": 8.53, "electron_affinity": 3.02}, "gap": 5.51}}}, "r²SCAN+rVV10_structure": {"about": "Coordinations are Hoppe's effective ones, with their weighted bond lengths. An anion's charge is Bader's, with its hydrogens'. A face's anions are those down to 1.2 Å under its outer layer of cations.", "space_group_within_0.05_A": "Pca2_1", "its_cut_leaves_two_like_faces": true, "the_crystal": {"coordination": 6.8, "bond_A": 2.148, "bader_charge_e": 2.68, "anions": ["4 O on 3 cations at 2.12 Å, -1.33 e", "4 O on 4 cations at 2.19 Å, -1.35 e"]}, "layers_of_cations_from_the_top": {"coordination": [5.4, 6.8, 6.8, 6.8, 6.8, 5.4], "bond_A": [2.087, 2.148, 2.155, 2.155, 2.148, 2.087], "bader_charge_e": [2.59, 2.67, 2.68, 2.68, 2.67, 2.59]}, "spacings_between_them_A": [2.273, 2.712, 2.337, 2.712, 2.273], "their_changes_from_the_crystal's_percent": [-3.6, 0.3, -0.9, 0.3, -3.6], "each_face's_anions_and_any_foreign_ones_inside": {"top": ["2 O on 2 cations at 1.98 Å, -1.22 e", "2 O on 4 cations at 2.24 Å, -1.38 e"], "bottom": ["2 O on 2 cations at 1.98 Å, -1.22 e", "2 O on 4 cations at 2.24 Å, -1.38 e"]}, "cell_A": [[5.143, 0.0, 0.0], [0.0, 5.236, 0.0], [0.0, 0.0, 28.3]], "fractional_positions": {"O": "0.9017 0.6620 0.7530; 0.4017 0.8369 0.7530; 0.9780 0.2299 0.6882; 0.4780 0.2689 0.6882; 0.9892 0.7517 0.6668; 0.4892 0.7471 0.6668; 0.6038 0.1282 0.6028; 0.1037 0.3705 0.6028; 0.1112 0.8730 0.5752; 0.6112 0.6257 0.5752; 0.4899 0.2620 0.5076; 0.9899 0.2367 0.5075; 0.9899 0.7367 0.4924; 0.4899 0.7620 0.4924; 0.6111 0.1257 0.4248; 0.1111 0.3729 0.4248; 0.1037 0.8705 0.3972; 0.6037 0.6281 0.3972; 0.9891 0.2516 0.3332; 0.4891 0.2471 0.3332; 0.4778 0.7689 0.3118; 0.9778 0.7298 0.3118; 0.9013 0.1617 0.2470; 0.4013 0.3371 0.2470", "Zr": "0.2206 0.5651 0.7174; 0.7207 0.9337 0.7174; 0.2334 0.0429 0.6371; 0.7334 0.4559 0.6371; 0.7402 0.9641 0.5413; 0.2402 0.5347 0.5413; 0.2402 0.0346 0.4587; 0.7402 0.4641 0.4587; 0.7333 0.9559 0.3629; 0.2333 0.5429 0.3629; 0.7204 0.4337 0.2826; 0.2204 0.0651 0.2826"}}, "notes_on_the_results": {"doubts": ["It isn't the lowest form, as even at the crystal's own lattice a film that we count as having left this phase lies 0.36 J/m² lower in r²SCAN+rVV10."]}, "run_times": ["a crystal's r²SCAN+rVV10 relaxation in VASP, with steps from PET-MAD, 2 runs (12 atoms): 274 to 1,361 s each on 16 vCPUs (AMD EPYC).", "a search of the faces with the learned potential PET-MAD, 2 runs (36 atoms): 195 to 364 s each on 16 vCPUs (AMD EPYC).", "a film's r²SCAN+rVV10 relaxation in VASP, with steps from PET-MAD, 6 runs (36 atoms): 322 to 1,279 s each on 16 vCPUs (AMD EPYC).", "relaxations with the learned potential PET-MAD, 7 runs (36 atoms): 21 to 85 s each on 8 vCPUs (AMD EPYC, Intel Xeon).", "a film's single points in VASP, in r²SCAN+rVV10, r²SCAN, PBEsol and the LDA, with Bader's charges by critic2 (36 atoms): 647 s on 16 vCPUs (AMD EPYC).", "a film's one-shot HSE06 single point in VASP, after one in r²SCAN+rVV10 (36 atoms): 466 s on 16 vCPUs (AMD EPYC).", "a film's HSE06 single point in VASP, after one in r²SCAN+rVV10 (36 atoms): 2,930 s on 32 vCPUs (AMD EPYC).", "a crystal's single points in VASP, in r²SCAN+rVV10, r²SCAN, PBEsol and the LDA, with Bader's charges by critic2 (12 atoms): 230 s on 8 vCPUs (AMD EPYC).", "a crystal's one-shot HSE06 single point in VASP, after one in r²SCAN+rVV10, 3 runs (12 atoms): 86 to 197 s each on 8 vCPUs (AMD EPYC).", "a crystal's HSE06 single point in VASP, after one in r²SCAN+rVV10 (12 atoms): 710 s on 16 vCPUs (Intel Xeon).", "a crystal's single points in VASP, in r²SCAN+rVV10, r²SCAN, PBEsol and the LDA, with Bader's charges by critic2, 2 runs (12 atoms): 179 to 240 s each on 16 vCPUs (AMD EPYC).", "a crystal's HSE06 single point in VASP, after one in r²SCAN+rVV10, 2 runs (12 atoms): 1,148 to 1,197 s each on 32 vCPUs (AMD EPYC)."]}